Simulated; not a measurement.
{"material": "amorphous Zr₀.₆Si₀.₄O₂ on InGaAs₂", "family": "amorphous insulators on silicon, germanium and other cubic channels", "design": {"channel": "InGaAs2", "host": "Zr", "guest": "Si", "share": 0.4, "nitrogen": 0}, "what": "one cell of amorphous Zr₀.₆Si₀.₄O₂", "formula": "Zr21O70Si14", "method": "Quenched from the melt with the learned potential PET-MAD, which also gave the vibrations, and relaxed with its cell in r²SCAN (our DFT code). The gap with vibrations is from one snapshot, so its difference from the gap at rest is noisy. A gap is at Γ. It passes over one filled level for every 20 anions, and up to as many empty ones that are spread over fewer than ten atoms. The optical permittivity is from r²SCAN in VASP.", "check_against_measurements": {"summary": "This method failed its check, against internal photoemission from one group on 12 channels and photoemission from seven groups on silicon. Between channels, a change in the insulator's conduction edge over the channel's valence edge was 0.68 eV off (root mean square), where 0.5 was allowed and predicting no change gives 0.70. A change of insulator was 0.69 eV off for electrons, against 0.64, and 0.87 for holes, against 0.92. Without silica, both were about twice as far off as predicting no change. Against internal photoemission, the conduction edges of insulators other than silica lay 0.5 eV too low on silicon, on average, and 0.5 eV too high on germanium. Barriers for holes were 0.7 eV too high on average, and Al₂O₃'s and HfO₂'s on silicon 0.9 to 2.3 eV too high. Nine of the alloy channels weren't compared, SiGe among them. The channel's gap, which the barrier for electrons subtracts, is unchecked, as are the density, the permittivity and the bonds.", "properties": {}}, "caveats": ["By our own rule, a cell is partly crystallised if its cations' strongest Bragg peak is over half a perfect crystal's. Glassy ones have 0.15 to 0.4 of it, and some lie between.", "The hybrid's gaps of these glasses can miss those of real films by about 2 eV either way. Silica's is 9.9 eV against a measured 8.9 (Afanas'ev and Stesmans, 2000)."], "quench_ps": 13.8, "partly_crystallised": false, "density_g_cm3": 3.814, "optical_permittivity_zz": 3.302, "gap_ev": {"r2scan": 4.545, "hse06": 5.657, "dielectric_dependent_pbe0": 6.949, "dielectric_dependent_pbe0_with_vibrations": 6.859}, "cations": {"Si": {"anions_around": 4.0, "median_bond_angstrom": 1.621}, "Zr": {"anions_around": 6.048, "median_bond_angstrom": 2.121}}, "largest_force_left_ev_angstrom": 0.057, "structure_from_learned_potential": {"lattice_angstrom": [[11.521, 0.0, 0.0], [0.0, 11.521, 0.0], [0.0, 0.0, 11.521]], "sites_fractional": [["O", 0.741, 0.3808, 0.2642], ["Si", 0.3006, 0.807, 0.3269], ["Zr", 0.9776, 0.8428, 0.3329], ["O", 0.2321, 0.4903, 0.7243], ["Si", 0.38, 0.761, 0.8798], ["Si", 0.8208, 0.2428, 0.4987], ["O", 0.1313, 0.5554, 0.2237], ["O", 0.9685, 0.0454, 0.2073], ["O", 0.1344, 0.9184, 0.0991], ["O", 0.6221, 0.0052, 0.6357], ["O", 0.914, 0.1284, 0.9529], ["O", 0.7534, 0.9894, 0.837], ["O", 0.8232, 0.9158, 0.3549], ["Zr", 0.5551, 0.9754, 0.7952], ["O", 0.8779, 0.7934, 0.8883], ["Zr", 0.4609, 0.2313, 0.7286], ["Si", 0.2425, 0.8339, 0.0783], ["Zr", 0.9926, 0.0295, 0.5941], ["Si", 0.6298, 0.8929, 0.085], ["Si", 0.6171, 0.6539, 0.4224], ["O", 0.7701, 0.9245, 0.104], ["O", 0.0643, 0.6266, 0.7746], ["O", 0.9759, 0.6879, 0.4231], ["O", 0.9437, 0.7817, 0.1817], ["O", 0.2531, 0.4796, 0.4547], ["Si", 0.7239, 0.5187, 0.2408], ["Zr", 0.839, 0.7363, 0.0557], ["O", 0.754, 0.589, 0.9344], ["O", 0.323, 0.8406, 0.1942], ["Zr", 0.6773, 0.42, 0.7994], ["O", 0.3126, 0.2764, 0.6111], ["O", 0.1887, 0.476, 0.027], ["O", 0.9132, 0.9101, 0.6886], ["O", 0.836, 0.6289, 0.6495], ["O", 0.5224, 0.554, 0.4274], ["Zr", 0.9151, 0.5805, 0.8417], ["O", 0.8592, 0.43, 0.7663], ["Zr", 0.1905, 0.3869, 0.8739], ["Zr", 0.389, 0.4939, 0.3398], ["O", 0.0817, 0.3198, 0.7309], ["O", 0.71, 0.8002, 0.7398], ["O", 0.1641, 0.8134, 0.3661], ["O", 0.7034, 0.1692, 0.4844], ["Zr", 0.5854, 0.5819, 0.0075], ["Zr", 0.3395, 0.2045, 0.4471], ["O", 0.39, 0.0638, 0.7587], ["O", 0.4688, 0.8282, 0.7964], ["O", 0.445, 0.6601, 0.9527], ["O", 0.3585, 0.5317, 0.1715], ["Zr", 0.9409, 0.2851, 0.8545], ["O", 0.7356, 0.5884, 0.3694], ["O", 0.048, 0.504, 0.5416], ["O", 0.5773, 0.1516, 0.8437], ["O", 0.0308, 0.0007, 0.43], ["O", 0.4048, 0.8795, 0.3895], ["Zr", 0.9977, 0.496, 0.1191], ["O", 0.6299, 0.5789, 0.735], ["Si", 0.2345, 0.5703, 0.1233], ["Zr", 0.0696, 0.0764, 0.0396], ["O", 0.5951, 0.9968, 0.4042], ["O", 0.9951, 0.4256, 0.9386], ["O", 0.9408, 0.4564, 0.335], ["Zr", 0.8026, 0.0439, 0.2393], ["O", 0.3249, 0.2809, 0.8406], ["O", 0.5696, 0.431, 0.9317], ["O", 0.9029, 0.1784, 0.5929], ["O", 0.4828, 0.1507, 0.5415], ["O", 0.829, 0.5698, 0.1607], ["O", 0.8136, 0.3797, 0.5191], ["O", 0.2659, 0.0783, 0.3575], ["Si", 0.8771, 0.3444, 0.2791], ["Zr", 0.1526, 0.631, 0.4381], ["Zr", 0.1101, 0.1294, 0.3184], ["O", 0.1164, 0.2294, 0.9215], ["O", 0.2781, 0.7019, 0.8049], ["O", 0.5837, 0.9705, 0.9796], ["O", 0.5577, 0.9273, 0.2007], ["O", 0.1555, 0.0119, 0.9001], ["O", 0.9415, 0.3294, 0.1561], ["O", 0.7169, 0.1473, 0.1288], ["O", 0.403, 0.3216, 0.3458], ["O", 0.2135, 0.696, 0.0675], ["O", 0.316, 0.6692, 0.3576], ["Zr", 0.8889, 0.5394, 0.4946], ["Si", 0.6018, 0.0772, 0.5203], ["Si", 0.8207, 0.8758, 0.7887], ["Zr", 0.2245, 0.119, 0.7993], ["O", 0.6502, 0.755, 0.061], ["O", 0.6513, 0.7075, 0.5447], ["O", 0.8804, 0.2245, 0.3612], ["O", 0.138, 0.0776, 0.657], ["O", 0.5899, 0.7621, 0.3395], ["O", 0.1504, 0.1699, 0.1589], ["Si", 0.7025, 0.677, 0.6713], ["Si", 0.1937, 0.6303, 0.7223], ["O", 0.151, 0.2559, 0.4423], ["O", 0.9736, 0.6279, 0.0069], ["Si", 0.5344, 0.8908, 0.335], ["O", 0.5859, 0.3354, 0.6844], ["Zr", 0.1644, 0.3724, 0.5808], ["Zr", 0.7251, 0.1235, 0.9585], ["O", 0.7657, 0.2796, 0.8896], ["O", 0.6013, 0.5425, 0.1814], ["O", 0.1957, 0.6845, 0.5928], ["O", 0.326, 0.8583, 0.9677]]}, "structure_after_r2scan": {"lattice_angstrom": [[11.417, 0.194, 0.459], [0.194, 11.659, 0.074], [0.459, 0.074, 11.239]], "sites_fractional": [["O", 0.7516, 0.3684, 0.2823], ["Si", 0.3031, 0.8108, 0.3201], ["Zr", 0.9899, 0.8639, 0.293], ["O", 0.229, 0.4931, 0.7244], ["Si", 0.373, 0.7641, 0.8639], ["Si", 0.8393, 0.2428, 0.5007], ["O", 0.1435, 0.5526, 0.2325], ["O", 0.931, 0.0232, 0.1843], ["O", 0.1203, 0.9133, 0.1236], ["O", 0.6401, 0.0076, 0.6335], ["O", 0.9093, 0.1332, 0.9422], ["O", 0.7507, 0.9857, 0.8456], ["O", 0.8336, 0.9147, 0.3641], ["Zr", 0.5502, 0.9685, 0.7935], ["O", 0.8631, 0.778, 0.8893], ["Zr", 0.4674, 0.2317, 0.729], ["Si", 0.238, 0.8384, 0.0809], ["Zr", 0.9939, 0.0214, 0.5949], ["Si", 0.6076, 0.8738, 0.084], ["Si", 0.6133, 0.6609, 0.4365], ["O", 0.7492, 0.8995, 0.0947], ["O", 0.0575, 0.6374, 0.766], ["O", 0.9789, 0.683, 0.4145], ["O", 0.9229, 0.7625, 0.1849], ["O", 0.2684, 0.4849, 0.4446], ["Si", 0.7185, 0.5029, 0.2578], ["Zr", 0.818, 0.7199, 0.0643], ["O", 0.7384, 0.5798, 0.9401], ["O", 0.3294, 0.8541, 0.1843], ["Zr", 0.6746, 0.4301, 0.8073], ["O", 0.3285, 0.2831, 0.6083], ["O", 0.1925, 0.485, 0.0268], ["O", 0.9126, 0.8982, 0.6875], ["O", 0.8311, 0.6352, 0.654], ["O", 0.5088, 0.5744, 0.4511], ["Zr", 0.9098, 0.5819, 0.8407], ["O", 0.8624, 0.4337, 0.7647], ["Zr", 0.187, 0.3876, 0.8771], ["Zr", 0.4157, 0.5062, 0.3298], ["O", 0.0948, 0.3092, 0.7284], ["O", 0.6973, 0.8054, 0.751], ["O", 0.1628, 0.8145, 0.3607], ["O", 0.7321, 0.1601, 0.4667], ["Zr", 0.5524, 0.5754, 0.0293], ["Zr", 0.3695, 0.2184, 0.4391], ["O", 0.3906, 0.0671, 0.755], ["O", 0.4565, 0.8317, 0.768], ["O", 0.4451, 0.6709, 0.9405], ["O", 0.378, 0.5386, 0.1462], ["Zr", 0.9419, 0.2909, 0.8513], ["O", 0.7285, 0.5797, 0.3824], ["O", 0.0515, 0.5025, 0.5355], ["O", 0.5727, 0.1429, 0.8486], ["O", 0.0422, 0.0108, 0.4207], ["O", 0.3959, 0.8785, 0.3956], ["Zr", 0.0029, 0.5024, 0.1251], ["O", 0.6191, 0.5833, 0.737], ["Si", 0.2436, 0.5733, 0.1216], ["Zr", 0.0525, 0.0819, 0.0444], ["O", 0.6, 0.9977, 0.4022], ["O", 0.0017, 0.431, 0.9306], ["O", 0.9464, 0.4639, 0.3212], ["Zr", 0.7642, 0.0128, 0.2349], ["O", 0.3227, 0.2781, 0.8421], ["O", 0.5539, 0.4328, 0.9449], ["O", 0.9049, 0.1738, 0.6046], ["O", 0.5077, 0.163, 0.5393], ["O", 0.8142, 0.5562, 0.1611], ["O", 0.8222, 0.3778, 0.5219], ["O", 0.3003, 0.0951, 0.3516], ["Si", 0.894, 0.3434, 0.2809], ["Zr", 0.1533, 0.6318, 0.4254], ["Zr", 0.1357, 0.1392, 0.3363], ["O", 0.11, 0.2315, 0.9295], ["O", 0.2725, 0.6989, 0.8014], ["O", 0.5538, 0.9332, 0.9737], ["O", 0.553, 0.934, 0.2076], ["O", 0.151, 0.0153, 0.9073], ["O", 0.953, 0.3345, 0.1464], ["O", 0.7011, 0.1334, 0.1265], ["O", 0.4353, 0.3358, 0.335], ["O", 0.2136, 0.7018, 0.0792], ["O", 0.3246, 0.6733, 0.3341], ["Zr", 0.8932, 0.5466, 0.493], ["Si", 0.6235, 0.0801, 0.5166], ["Si", 0.8142, 0.8691, 0.7937], ["Zr", 0.2187, 0.1226, 0.7953], ["O", 0.6235, 0.735, 0.0878], ["O", 0.6491, 0.7227, 0.5524], ["O", 0.925, 0.2347, 0.3691], ["O", 0.1348, 0.0674, 0.6584], ["O", 0.5957, 0.768, 0.3457], ["O", 0.135, 0.1613, 0.1673], ["Si", 0.6944, 0.6842, 0.6793], ["Si", 0.1927, 0.6339, 0.7157], ["O", 0.1781, 0.2686, 0.4418], ["O", 0.9664, 0.6246, 0.0066], ["Si", 0.5305, 0.8928, 0.3455], ["O", 0.5934, 0.3379, 0.6971], ["Zr", 0.1805, 0.3839, 0.5774], ["Zr", 0.7202, 0.13, 0.9511], ["O", 0.7598, 0.2858, 0.8901], ["O", 0.588, 0.5216, 0.2146], ["O", 0.2037, 0.6817, 0.5809], ["O", 0.3095, 0.8607, 0.9544]]}, "run_times": ["r²SCAN and HSE06 on the channel's crystal in our DFT code (8 atoms): 279 s on 16 vCPUs (AMD EPYC).", "melt, quench and vibrations of the glass with PET-MAD, 6 runs (105 atoms): 1,181 to 1,304 s each on 4 vCPUs (Intel Xeon).", "r²SCAN relaxation of the glass in our DFT code, 6 runs (105 atoms): 92 to 478 s each on 16 vCPUs (AMD EPYC, Intel Xeon).", "levels of the glass in our DFT code, once with HSE06 and twice with dielectric-dependent PBE0, 6 runs (105 atoms): 206 to 408 s each on 16 vCPUs (AMD EPYC, Intel Xeon).", "melt and quench of the insulator on the channel with PET-MAD, 10 runs (250 atoms): 950 to 1,869 s each on 16 vCPUs (AMD EPYC, Intel Xeon).", "r²SCAN relaxation of the stack in our DFT code, 10 runs (250 atoms): 314 to 780 s each on 16 vCPUs (AMD EPYC, Intel Xeon)."]}